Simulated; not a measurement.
{"formula": "Sc4PdCu2Al", "space_group": "R-3m", "property": "Bader charges", "method": {"name": "r²SCAN, with Bader's analysis of the density", "program": "our DFT code", "known_error": "In our tests on over 100 crystals, our DFT code's and VASP's mean charges of an element differed by 0.01 e in the median, and by about 0.3 e at most, in perchlorates, where our DFT code's match a calculation with all the electrons."}, "notes": ["A Bader charge is not an oxidation state: in a salt it's usually smaller, and in an alloy it also counts how the atoms share the space.", "Our own script averages the atoms' charges, and gives any maximum of the density on a bond between two like atoms of a non-metal or metalloid to those atoms.", "Electrons between the atoms, as in an electride, count as an atom's unless the density has a maximum there."], "structure": {"cell": {"a": 4.648, "c": 22.915}, "sites": [["Sc", "6c", 0, 0, 0.1209], ["Sc", "6c", 0, 0, 0.3726], ["Pd", "3a", 0, 0, 0], ["Cu", "6c", 0, 0, 0.2409], ["Al", "3b", 0, 0, 0.5]], "relaxed_in": "r²SCAN", "starting_structure": "a calculated one from the Alexandria database"}, "values": {"mean_charges_e": {"Sc": 1.48, "Pd": -2.03, "Cu": -1.37, "Al": -1.14}, "mean_basin_volumes_Å3": {"Sc": 11.7, "Pd": 28.0, "Cu": 22.1, "Al": 23.9}}, "ground_state": {"method": "r²SCAN", "program": "our DFT code", "energy_above_hull_meV_per_atom": 15, "magnetic_order": "none"}, "run_times": {"this_property": ["Our DFT code, r²SCAN single point with Bader charges (8 atoms, 784 k-points): 23 s on 4 vCPUs (AMD EPYC)."]}}